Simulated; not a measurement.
{"formula": "NaCeBr4", "space_group": "C2/m", "property": "relaxed structure and formation energy", "method": {"name": "r²SCAN+rVV10", "program": "dft", "known_error": "On layered crystals in our tests, it missed measured formation enthalpies by 0.08 eV per atom and volumes by 1.9% on average. Its competing phases and elements may have used any of our builds. Put on one zero, their energies agreed within 0.13 meV per atom in nine of ten, but about one magnetic run in fifty ended in another state."}, "notes": ["The hull is built from a list of measured and predicted phases of these elements, in the same method. Most of those were relaxed by a learned potential and then loosely by DFT, which in a few left the potential's cell as it was.", "A label such as Br1 counts that element's sites, in the structure's order.", "The formation energy is relative to bcc Na, fcc Ce and solid Br₂.", "Our list of phases has no other structure of this formula, so none was compared.", "r²SCAN leaves the 4f electron of trivalent Ce at the Fermi level, which can make an insulator a metal. A partly filled 4f shell has several states in r²SCAN, and a calculation can end in one that is up to 0.1 eV per atom above the lowest.", "r²SCAN+rVV10 can choose the wrong magnetic order, or give one to a crystal that really has none.", "The moment on Ce is the spin alone, without the orbital moment, which opposes the spin and is usually larger."], "caution": "Some of these results are doubtful; see the notes after them.", "values": {"formation_energy_eV_per_atom": -1.988, "energy_above_hull_meV_per_atom": 68, "cohesive_energy_eV_per_atom": 3.89, "band_gap_eV": 1.04, "gap_is_direct": true, "least_direct_gap_eV": 1.04, "density_g_per_cm3": 3.98, "volume_Å3_per_atom": 33.59, "magnetic_order": "ferromagnetic", "kind_of_order_is_decided_in_this_method": false, "net_moment_μB_per_formula_unit": 1.0, "dimensions_of_bonding": 2, "is_polar": false, "nearest_neighbours_Å": {"Ce–Br": 2.85, "Na–Br": 2.96}, "neighbours": {"Na": "6 Br (4 at 2.96 and 2 at 3.00 Å) [NaBr₆ octahedron, angles 84 to 96°]", "Ce": "6 Br (2 at 2.85 and 4 at 2.96 Å) [CeBr₆ octahedron, angles 84 to 96°]", "Br1": "2 Ce at 2.96 Å and 1 Na at 3.00 Å", "Br2": "1 Ce at 2.85 Å and 2 Na at 2.96 Å"}, "lowest_mixture_of_other_formulas": [{"formula": "CeBr3", "space_group": "P6_3/m", "share_of_atoms": 0.667, "formation_energy_eV_per_atom": -2.185, "structure_is_from": "the Materials Project"}, {"formula": "NaBr", "space_group": "Fm-3m", "share_of_atoms": 0.333, "formation_energy_eV_per_atom": -1.8, "structure_is_from": "the Materials Project"}], "energy_above_that_mixture_meV_per_atom": 68}, "structure": {"cell": {"a": 12.645, "b": 4.398, "c": 7.384, "beta": 101.06}, "sites": [["Na", "2a", 0, 0, 0], ["Ce", "2d", 0, 0.5, 0.5], ["Br", "4i", 0.1292, 0, 0.3854], ["Br", "4i", 0.378, 0, 0.1322]], "relaxed_in": "r²SCAN+rVV10", "before_relaxation": {"source": "a calculated one from the Alexandria database", "space_group": "C2/m", "cell": {"a": 13.705, "b": 4.431, "c": 7.629, "beta": 98.69}, "sites": [["Na", "2a", 0, 0, 0], ["Ce", "2d", 0, 0.5, 0.5], ["Br", "4i", 0.12, 0, 0.3834], ["Br", "4i", 0.39, 0, 0.1493]]}}, "notes_on_the_results": {"notes": ["DFT reaches this structure both by itself and after a learned potential has taken the relaxation's first steps. No distortion of lower symmetry was looked for, except any that an order of spins or orbitals brings, so the crystal may be unstable against one.", "Through its 6 Br, Na shares edges with 2 Na and 4 Ce. Through its 6 Br, Ce shares edges with 4 Na and 2 Ce.", "The strongest bonds, judged by their lengths, form layers, and the shortest contact between those is Br–Br at 3.88 Å.", "The magnetic order is undecided, since the lowest states are too close to rank with confidence.", "The magnetic order is in doubt, since the runs that ranked the orders may have filled the orbitals differently.", "The band gap is direct, at the zone-boundary point k = (0.5, 0.5, 0). Both edges of the gap belong to the majority spin. The valence bands are as high at the zone-boundary point k = (0.5, 0.5, −0.5), to within 0.01 eV. Here k is in the reciprocal axes of the conventional cell.", "Beside the open 4f shell of trivalent Ce, the gap in r²SCAN+rVV10 usually opens at the 4f levels, and one of this size was typically a third of HSE06's in our tests."]}, "run_times": {"relaxation_and_ground_state": ["The learned potential PET-MAD, first guess at the structure, which DFT may not use (6 atoms): 11 s on 4 vCPUs (AMD EPYC).", "r²SCAN+rVV10 single point, 8 runs: from 31 s (6 atoms, 60 k-points, light settings) to 3.0 min (12 atoms, 30 k-points, spin-polarised, light settings) on 4 vCPUs (Intel Xeon), summing to 12 min.", "r²SCAN+rVV10 single point, 5 runs (12 atoms, spin-polarised): from 24 s (36 k-points, light settings) to 4.7 min (112 k-points) on 16 vCPUs, summing to 7.5 min.", "r²SCAN+rVV10 relaxation, 5 runs (spin-polarised): from 28 s (6 atoms, 48 k-points, 2 steps) to 3.9 min (12 atoms, 32 k-points, 2 steps) on 16 vCPUs (Intel Xeon), summing to 12 min.", "r²SCAN+rVV10 relaxation (6 atoms, 30 k-points, spin-polarised, 5 steps): 4.7 min on 4 vCPUs (Intel Xeon).", "r²SCAN+rVV10 relaxation (12 atoms, 112 k-points, spin-polarised, 2 steps): 4.4 min on 32 vCPUs (Intel Xeon).", "r²SCAN+rVV10 single point, 3 runs (12 atoms, spin-polarised, light settings): from 14 s (30 k-points) to 16 s (64 k-points) on 16 vCPUs (Intel Xeon), summing to 46 s.", "r²SCAN+rVV10 relaxation, 2 runs (12 atoms, spin-polarised, 2 steps): 13 s (112 k-points) and 15 s (32 k-points) on 16 vCPUs.", "r²SCAN+rVV10 single point with band energies, 2 runs (6 atoms, 200 k-points, spin-polarised): 56 s (bands at 105 k-points) and 58 s (bands at 33 k-points) on 16 vCPUs (Intel Xeon).", "Together these used 9.4 vCPU-hours."]}}